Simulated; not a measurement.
{"material": "amorphous Mo₆₀Si₄₀", "nominal_atomic_percent": {"Mo": 60.0, "Si": 40.0}, "how_its_cells_were_made": "The learned potential PET-MAD-S 1.6 cooled 6 melts of about 100 atoms (starting temperature 2300 to 2400 K) at 25 to 27 K/ps, with its pressure corrected to DFT's, to 45% of their starting temperature, and then to 300 K in a few ps. VASP, in r²SCAN at one k-point, without spin, then relaxed each glass's atoms and volume at 0 K. So fast a quench leaves more disorder than a real glass has, and the composition may really crystallise or unmix.", "cell": "Number 1 of 6. One cell's values scatter about the glass's.", "atoms_in_the_cell": {"Mo": 60, "Si": 40}, "structure": {"method": "A learned potential's quench, relaxed in r²SCAN by VASP.", "cubic_cell_side_angstrom": 11.36, "positions_angstrom": {"Mo": [[1.46, 5.69, 7.85], [8.73, 4.56, 2.08], [8.07, 0.58, 11.0], [8.56, 2.64, 7.02], [1.18, 8.0, 10.03], [7.63, 3.84, 4.37], [5.43, 1.61, 4.27], [10.21, 3.86, 4.76], [7.36, 6.1, 0.08], [9.66, 4.4, 10.66], [2.42, 7.48, 5.89], [1.77, 1.73, 7.64], [4.99, 4.2, 4.77], [6.9, 6.52, 5.75], [2.93, 0.16, 3.1], [10.01, 11.23, 1.14], [10.46, 6.33, 8.7], [10.88, 1.49, 5.72], [9.14, 6.47, 4.48], [10.09, 1.95, 3.1], [0.79, 1.39, 1.26], [3.86, 8.31, 2.96], [3.73, 0.97, 9.04], [1.5, 6.78, 1.46], [10.19, 6.74, 0.21], [1.48, 2.87, 10.29], [9.94, 10.16, 9.48], [9.07, 7.96, 7.25], [1.62, 9.84, 1.25], [6.95, 8.71, 3.52], [3.24, 9.77, 10.19], [6.96, 3.39, 0.01], [2.32, 10.03, 7.58], [7.7, 1.77, 2.37], [3.14, 5.29, 3.25], [7.39, 9.82, 8.78], [6.37, 6.03, 3.0], [6.31, 0.67, 7.34], [5.85, 3.07, 8.61], [3.4, 2.82, 2.38], [5.38, 1.02, 1.47], [1.03, 11.14, 10.17], [10.41, 8.73, 2.64], [0.88, 5.44, 4.49], [4.17, 3.07, 11.06], [5.85, 10.24, 10.9], [4.67, 5.7, 1.02], [4.14, 0.11, 6.05], [3.05, 5.8, 10.09], [5.54, 7.65, 10.1], [10.62, 3.7, 8.26], [0.12, 9.61, 5.48], [4.67, 5.86, 7.56], [8.15, 8.99, 0.3], [0.11, 4.09, 1.6], [4.94, 8.79, 6.12], [9.23, 10.97, 3.8], [9.09, 10.95, 6.52], [2.73, 2.49, 5.02], [7.62, 5.38, 8.75]], "Si": [[8.28, 2.81, 9.43], [0.33, 11.02, 3.21], [9.06, 5.23, 6.63], [9.0, 8.86, 4.97], [0.14, 8.71, 7.9], [11.2, 6.99, 6.14], [10.88, 9.09, 0.18], [5.85, 3.58, 2.33], [3.28, 7.79, 8.37], [10.6, 1.43, 10.19], [3.39, 7.86, 0.32], [7.33, 10.7, 1.95], [5.22, 10.54, 3.45], [7.93, 1.41, 4.99], [6.56, 7.67, 7.83], [2.97, 4.96, 5.93], [0.04, 11.24, 7.66], [3.0, 0.82, 0.26], [4.5, 2.47, 6.7], [1.29, 8.04, 3.63], [2.81, 9.66, 4.87], [0.99, 2.71, 3.48], [10.71, 6.17, 2.65], [4.91, 10.12, 8.36], [4.64, 6.73, 4.8], [6.76, 10.58, 5.29], [8.46, 7.13, 2.1], [1.66, 0.24, 5.51], [9.48, 2.45, 0.74], [5.44, 5.08, 10.0], [6.62, 4.19, 6.63], [0.66, 5.35, 10.49], [5.83, 1.29, 10.28], [5.89, 8.07, 1.29], [8.61, 0.69, 8.61], [4.13, 10.13, 1.25], [8.47, 7.63, 9.68], [0.85, 3.67, 6.34], [2.38, 4.48, 0.79], [3.35, 3.71, 8.66]]}}, "density": {"method": "The volume that VASP's r²SCAN gave after the learned potential's quench.", "known_error": "Against 31 measured amorphous metals it was 3% high on average, and its root-mean-square error in a change was 9%.", "g_per_cm3": 7.79}, "resistivity": {"method": "Calculated by the Kubo–Greenwood formula, in r²SCAN without spin, by our plane-wave PAW DFT code, at 500 eV on a shifted 3×3×3 mesh. The formula's delta function is broadened to a half-width of 0.1 eV at 1/e of its height. The conductivity is averaged over the axes. The structure is VASP's relaxed one, with no thermal motion, so the temperature enters only by the Fermi function. Spin–orbit coupling, localisation beyond the cell, and a real sample's impurities, voids and surfaces are left out.", "known_error": "It narrowly missed our bar on 93 measured amorphous metals with under 40% of Mn, Fe and Co. It was about 10% low on average, and the root-mean-square error of the logarithm was 26% (32% among films), against 53% for one constant. By a split made afterwards, the 71 that are based on transition metals give 21% against 28%, with 83% of clearly different pairs in the right order, where our bar is 85%. All ten that measure over 300 µΩ cm came out at 0.4 to 0.7 of that. Only one of the 93 held nitrogen, and none was a boride or phosphide of an early transition metal.", "cautions": ["Some of these results are doubtful; see the notes after them."], "at_300_k_microohm_cm": 168.0, "at_other_broadenings_microohm_cm": {"0.05 eV": 166.0, "0.2 eV": 171.0, "0.4 eV": 163.0}, "notes_on_the_results": {"cautions": ["In this cell, the program found no broadening at which the conductivity is level at 300 K.", "Among the checked alloys that were calculated at 100 to 200 µΩ cm, one constant did as well as this method (22%), so a small difference from another such alloy may not be real."]}}, "density_of_states": {"method": "Our sums over the same levels, in r²SCAN without spin, by our plane-wave PAW DFT code, each broadened by exp(−x²/s²) with s = 0.15 eV, and counting both spins.", "known_error": "It wasn't checked against measurements. A measured Sommerfeld coefficient is larger than the bare one, by the electrons' coupling to vibrations and spins.", "at_the_fermi_level_per_ev_and_atom": 0.59}, "run_times": ["r²SCAN ground state and Kubo–Greenwood sums in our DFT code (100 atoms): 162 s on 16 vCPUs (AMD EPYC)."]}